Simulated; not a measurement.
{"formula": "ZnSc6S4", "space_group": "Cmcm", "property": "orbital make-up of the electronic states", "method": {"name": "r²SCAN, with Löwdin's projections of the states", "program": "our DFT code", "known_error": "In our tests on 61 crystals, our DFT code and VASP agreed within 0.05 eV on a centre and 1 point on a share nine times in ten, but another choice of orbitals often changes a share by 10 to 60% of itself, and typically moves a centre by 0.1 eV, or by 0.3 for an early metal's d and 0.7 for a metal's p."}, "notes": ["Our DFT code projects the states on free atoms' orbitals, made orthogonal by Löwdin's method, and our own script averages over energy, so counts and shares are approximate.", "A shell's centre is the mean energy of the middle 80% of its filled states, over all its element's atoms, and its marks are the means around their 10% and 90% points. Its count includes its share of the bonds, so a formally empty shell has one too.", "In our tests against measurement (in arXiv:1505.05245 and arXiv:2007.11150), r²SCAN put the d states of Zn and Cd 1.6 to 3.2 eV too high.", "Energies are from the Fermi level, and states are counted down to −17 eV. A shell may have gaps between its marks, so its centre is a mean and needn't be a level. Weight in a distant band can pull a mark far out, and the centre too.", "Densities of states are of both spins, and are converged to about 5%, except beside narrow peaks and in dips. Those at the Fermi level are averaged over about 0.1 eV, so beside a steep edge they take in its tail.", "The rest of the states lies in shells that aren't named, such as most elements' outer s, or in no orbital, as between the atoms. Most metals' empty p shells aren't projected on, so their neighbours' counts and shares take in part of that weight.", "The d shell of Sc is wide enough to take in part of the neighbours' states, so its weight in the filled states and at the Fermi level can be too high."], "values": {"filled_shells": {"Zn 3d": {"electrons_per_atom": 9.9, "centre_eV": -7.12, "lower_mark_eV": -7.2, "upper_mark_eV": -7.0}, "Sc 3d": {"electrons_per_atom": 2.0, "centre_eV": -2.64, "lower_mark_eV": -8.2, "upper_mark_eV": -0.3}, "S 3p": {"electrons_per_atom": 4.7, "centre_eV": -5.57, "lower_mark_eV": -6.9, "upper_mark_eV": -4.5}}, "states_at_the_fermi_level_per_eV_per_atom": 0.59, "mean_states_per_eV_per_atom_in_ranges_from_the_fermi_level": {"−1.5 to 0 eV": 0.54, "−0.3 to 0 eV": 0.49, "0 to 0.3 eV": 0.59, "0 to 1.5 eV": 0.77}, "shares_at_the_fermi_level_percent": {"Sc 3d": 85, "S 3p": 3, "the rest": 11}, "states_at_the_fermi_level_per_eV_per_atom_of_its_element": {"Zn 3d": 0.02, "Sc 3d": 0.93, "S 3p": 0.053}}, "structure": {"cell": {"a": 3.66, "b": 12.106, "c": 18.699}, "sites": [["Zn", "4c", 0, 0.1651, 0.25], ["Sc", "4a", 0, 0, 0], ["Sc", "4c", 0, 0.8392, 0.25], ["Sc", "8f", 0, 0.2735, 0.0872], ["Sc", "8f", 0, 0.4543, 0.6634], ["S", "8f", 0, 0.0892, 0.6234], ["S", "8f", 0, 0.3612, 0.5407]], "relaxed_in": "r²SCAN", "starting_structure": "a calculated one from the Alexandria database"}, "ground_state": {"method": "r²SCAN", "program": "our DFT code", "energy_above_hull_meV_per_atom": 0, "magnetic_order": "none"}, "notes_on_the_results": {"notes": ["Within 1.5 eV of the Fermi level the density of states, per eV and atom and averaged over about 0.1 eV, is highest (1.13) at the upper end of that range. Within 1.5 eV of the Fermi level it is lowest (0.30) at −0.95 eV."]}, "run_times": {"this_property": ["Our DFT code, r²SCAN single point with density of states (22 atoms, 300 k-points, 1,444-point k-mesh for the density of states): 1.9 min on 16 vCPUs (AMD EPYC)."]}}